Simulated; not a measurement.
{"formula": "LiNbO3", "space_group": "C2/m", "property": "band gap under pressure", "method": {"name": "r²SCAN, from cells of slightly less and more volume with the shape and atoms relaxed, at 0 K", "program": "dft", "known_error": "In our tests of r²SCAN on nine mostly stiff crystals without moments, the gap's dE/d ln V was on average 1.0 eV from the measured one and its dE/dP 7 meV per GPa, though a soft crystal's error per GPa can be many times that."}, "notes": ["The remaining notes are on the crystal's structure and ground state.", "In a wide-gap oxide of Ti, V, Nb, Ta, Mo or W, the gap in r²SCAN is typically 0 to 15% below the measured edge of absorption, by our tests."], "caution": "Some of these results are doubtful; see the notes after them.", "structure": {"cell": {"a": 5.041, "b": 9.671, "c": 5.055, "beta": 101.52}, "sites": [["Li", "4g", 0, 0.1643, 0], ["Nb", "4h", 0, 0.344, 0.5], ["O", "4i", 0.3027, 0, 0.2977], ["O", "8j", 0.2434, 0.2917, 0.2637]], "relaxed_in": "r²SCAN", "starting_structure": "a calculated one from the Materials Project"}, "values": {"gap_slope_with_pressure_meV_per_GPa": null, "gap_slope_with_log_volume_eV": null, "least_direct_gap_slope_with_log_volume_eV": null, "hydrostatic_bulk_modulus_GPa": 42.7}, "measured": ["Measured on LiNbO3 (R3c): bulk modulus 112 GPa."], "ground_state": {"method": "r²SCAN", "program": "dft", "energy_above_hull_meV_per_atom": 60, "band_gap_eV": 4.08, "magnetic_order": "none"}, "notes_on_the_results": {"notes": ["With 2% less and more volume (steps of 0.02 in ln V), and the shape and atoms relaxed, the pressure changes by +0.93 and −0.78 GPa, which is a bulk modulus of 42.7 GPa. Each 1% of volume changes a by 0.18%, b by 0.22% and c by 0.44%, and the angles too.", "The r²SCAN gap changes by −65 meV when squeezed and by +7 meV when stretched. Those make no single slope. The squeezed side alone gives a dE/d ln V of 3.23 eV and the stretched side 0.34, and neither counts as a result.", "The least direct gap changes by −110 meV when squeezed and by +31 meV when stretched. Those make no single slope. The squeezed side alone gives a dE/d ln V of 5.49 eV and the stretched side 1.57, and neither counts as a result.", "In this method a strain lowers the structure's energy, so it is mechanically unstable, and these results are for it with its symmetry kept.", "The remaining notes are on the crystal's structure and ground state.", "The crystal lies 60 meV per atom above another structure of this formula, a measured one (COD 2101175) in space group R3c."]}, "run_times": {"this_property": ["r²SCAN relaxation in a fixed cell, 7 runs (10 atoms, 320 k-points): from 7 s (5 steps) to 19 s (6 steps) on 16 vCPUs, summing to 79 s.", "r²SCAN single point with band energies, 3 runs (10 atoms, 90 k-points): from 13 s to 14 s (both of those: bands at 88 k-points) on 4 vCPUs (Intel Xeon), summing to 40 s.", "Together these used 24 vCPU-minutes."]}}